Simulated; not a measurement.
{"material": "amorphous Hf₀.₆Al₀.₄O₁.₈ on Si", "family": "amorphous insulators on silicon, germanium and other cubic channels", "design": {"channel": "Si", "host": "Hf", "guest": "Al", "share": 0.4, "nitrogen": 0}, "what": "one periodic stack of amorphous Hf₀.₆Al₀.₄O₁.₈ and Si(001), with two interfaces", "formula": "Al16Hf24O88Si88", "method": "A stack is periodic, with two abrupt interfaces on Si(001), and has no native oxide, interlayer, hydrogen or fixed charge. The insulator has just enough extra anions to take the electrons of the faces' cut bonds. The insulator was melted and quenched between the faces by the learned potential PET-MAD, with every mass set to 25 u, under restraints that keep the channel whole, its back bonds free of anions, the anions apart and the film unpolarised. Then r²SCAN relaxed it for up to about eight steps at one k-point, with the channel's inner planes held, and lined up the two sides by the potentials at their atoms. The insulator's edges are medians over 6 cells of the glass alone, which PET-MAD quenched and r²SCAN relaxed. They are from PBE0 with 1/ε∞ of exact exchange, in one snapshot of PET-MAD's zero-point and 300 K vibrations. The channel's edges are HSE06's at r²SCAN's lattice, with the valence edge raised as spin–orbit coupling raises r²SCAN's. The code is our DFT code, but for the channel's lattice and spin–orbit shift and the glass's ε∞, which are VASP's.", "check_against_measurements": {"summary": "This method failed its check, against internal photoemission from one group on 12 channels and photoemission from seven groups on silicon. Between channels, a change in the insulator's conduction edge over the channel's valence edge was 0.68 eV off (root mean square), where 0.5 was allowed and predicting no change gives 0.70. A change of insulator was 0.69 eV off for electrons, against 0.64, and 0.87 for holes, against 0.92. Without silica, both were about twice as far off as predicting no change. Against internal photoemission, the conduction edges of insulators other than silica lay 0.5 eV too low on silicon, on average, and 0.5 eV too high on germanium. Barriers for holes were 0.7 eV too high on average, and Al₂O₃'s and HfO₂'s on silicon 0.9 to 2.3 eV too high. Nine of the alloy channels weren't compared, SiGe among them. The channel's gap, which the barrier for electrons subtracts, is unchecked, as are the density, the permittivity and the bonds.", "properties": {}}, "caveats": ["The potential feels no long-range field, and it sets where the ions near the interface end up, and so the interface's dipole. Melting eight pairs again in r²SCAN moved their mean barriers by up to 0.7 eV, and the standard errors leave that out.", "A stack has a gap if r²SCAN gives it over 0.3 eV at its one k-point. The others are averaged in, and the mean is unsound if they are the majority.", "By our own rule, a cell is partly crystallised if its cations' strongest Bragg peak is over half a perfect crystal's. Glassy ones have 0.15 to 0.4 of it, and some lie between.", "The hybrid's gaps of these glasses can miss those of real films by about 2 eV either way. Silica's is 9.9 eV against a measured 8.9 (Afanas'ev and Stesmans, 2000)."], "against_photoemission": "This very pair wasn't compared. In the check's Al₂Hf₂O₇ on Si, the insulator's conduction edge over the channel's valence edge is 0.76 eV below one group's measured value, and the barrier for holes is 1.77 eV above one group's measured value. This design may miss by another amount.", "this_stack": {"electron_barrier_ev": 1.41, "hole_barrier_ev": 4.06, "r2scan_gap_at_one_k_point_ev": 1.149}, "mean_of_all_stacks": {"electron_barrier_ev": 1.325, "hole_barrier_ev": 4.142, "percent_with_a_gap": 100.0}, "partly_crystallised": false, "strongest_bragg_peak_of_the_cations": 0.226, "mean_atom_of_the_channel_faces": {"bonds_to_insulator_anions": 2.0, "bonds_to_insulator_cations": 0.0, "bonds_along_the_face": 0.0, "share_with_under_four_bonds": 0.0}, "largest_force_left_ev_angstrom": 0.117, "quench_ps": 13.8, "structure_from_learned_potential": {"lattice_angstrom": [[10.88, 0.0, 0.0], [0.0, 10.88, 0.0], [0.0, 0.0, 29.64]], "sites_fractional": [["Si", 0.0239, 0.0139, 0.4608], ["Si", 0.2321, 0.2186, 0.4517], ["Si", 0.0214, 0.4972, 0.4543], ["Si", 0.2067, 0.7226, 0.4633], ["Si", 0.5195, 0.016, 0.4632], ["Si", 0.7296, 0.2239, 0.4639], ["Si", 0.5129, 0.5178, 0.4619], ["Si", 0.7321, 0.713, 0.4647], ["Si", 0.1354, 0.3711, 0.4078], ["Si", 0.381, 0.1125, 0.4119], ["Si", 0.1187, 0.8681, 0.4129], ["Si", 0.3701, 0.6295, 0.418], ["Si", 0.6233, 0.3719, 0.4172], ["Si", 0.8741, 0.1214, 0.4173], ["Si", 0.6283, 0.8671, 0.4194], ["Si", 0.8724, 0.6143, 0.4144], ["Si", 0.9964, 0.2469, 0.3678], ["Si", 0.248, 0.9926, 0.3671], ["Si", 0.9921, 0.7458, 0.3675], ["Si", 0.2576, 0.5041, 0.3666], ["Si", 0.4997, 0.2497, 0.3682], ["Si", 0.7494, 0.9957, 0.3702], ["Si", 0.4978, 0.752, 0.3703], ["Si", 0.7469, 0.4937, 0.3681], ["Si", 0.125, 0.125, 0.3212], ["Si", 0.375, 0.375, 0.3212], ["Si", 0.125, 0.625, 0.3212], ["Si", 0.375, 0.875, 0.3212], ["Si", 0.625, 0.125, 0.3212], ["Si", 0.875, 0.375, 0.3212], ["Si", 0.625, 0.625, 0.3212], ["Si", 0.875, 0.875, 0.3212], ["Si", 0.0, 0.0, 0.2753], ["Si", 0.25, 0.25, 0.2753], ["Si", 0.0, 0.5, 0.2753], ["Si", 0.25, 0.75, 0.2753], ["Si", 0.5, 0.0, 0.2753], ["Si", 0.75, 0.25, 0.2753], ["Si", 0.5, 0.5, 0.2753], ["Si", 0.75, 0.75, 0.2753], ["Si", 0.125, 0.375, 0.2294], ["Si", 0.375, 0.125, 0.2294], ["Si", 0.125, 0.875, 0.2294], ["Si", 0.375, 0.625, 0.2294], ["Si", 0.625, 0.375, 0.2294], ["Si", 0.875, 0.125, 0.2294], ["Si", 0.625, 0.875, 0.2294], ["Si", 0.875, 0.625, 0.2294], ["Si", 0.0, 0.25, 0.1835], ["Si", 0.25, 0.0, 0.1835], ["Si", 0.0, 0.75, 0.1835], ["Si", 0.25, 0.5, 0.1835], ["Si", 0.5, 0.25, 0.1835], ["Si", 0.75, 0.0, 0.1835], ["Si", 0.5, 0.75, 0.1835], ["Si", 0.75, 0.5, 0.1835], ["Si", 0.125, 0.125, 0.1376], ["Si", 0.375, 0.375, 0.1376], ["Si", 0.125, 0.625, 0.1376], ["Si", 0.375, 0.875, 0.1376], ["Si", 0.625, 0.125, 0.1376], ["Si", 0.875, 0.375, 0.1376], ["Si", 0.625, 0.625, 0.1376], ["Si", 0.875, 0.875, 0.1376], ["Si", 0.9975, 0.0008, 0.0881], ["Si", 0.2465, 0.2511, 0.0923], ["Si", 0.9959, 0.5026, 0.0938], ["Si", 0.2511, 0.7498, 0.0895], ["Si", 0.4998, 0.9999, 0.0922], ["Si", 0.7556, 0.2456, 0.0928], ["Si", 0.4972, 0.5051, 0.0909], ["Si", 0.7471, 0.7535, 0.0898], ["Si", 0.109, 0.3692, 0.0489], ["Si", 0.376, 0.1296, 0.0483], ["Si", 0.1271, 0.8769, 0.0424], ["Si", 0.3741, 0.6236, 0.0399], ["Si", 0.6348, 0.3806, 0.0519], ["Si", 0.867, 0.1229, 0.0401], ["Si", 0.6187, 0.8771, 0.0425], ["Si", 0.8764, 0.6263, 0.0466], ["Si", 0.9647, 0.2788, 0.9972], ["Si", 0.2707, 0.9956, 0.9998], ["Si", 0.0208, 0.7246, 0.0], ["Si", 0.2182, 0.502, 0.0039], ["Si", 0.5214, 0.2481, 0.0085], ["Si", 0.7092, 0.0267, 0.9941], ["Si", 0.4725, 0.7824, 0.9936], ["Si", 0.7622, 0.489, 0.0015], ["Hf", 0.134, 0.2805, 0.7189], ["O", 0.8763, 0.6199, 0.6964], ["Hf", 0.2036, 0.5772, 0.9091], ["O", 0.0673, 0.4646, 0.7306], ["O", 0.2828, 0.2512, 0.5034], ["O", 0.9942, 0.471, 0.8143], ["Hf", 0.4776, 0.5201, 0.7033], ["Hf", 0.9671, 0.7702, 0.6443], ["O", 0.6582, 0.5301, 0.6683], ["O", 0.9774, 0.7881, 0.8573], ["O", 0.0966, 0.3343, 0.8694], ["O", 0.8708, 0.5212, 0.5516], ["O", 0.0139, 0.7459, 0.5742], ["O", 0.5078, 0.7077, 0.8458], ["O", 0.1124, 0.6943, 0.673], ["Al", 0.8323, 0.2664, 0.744], ["O", 0.9402, 0.9312, 0.792], ["O", 0.2771, 0.3286, 0.5771], ["Hf", 0.4607, 0.9515, 0.5765], ["O", 0.2337, 0.7521, 0.9132], ["O", 0.3498, 0.277, 0.8978], ["Hf", 0.406, 0.1342, 0.8557], ["O", 0.1803, 0.0744, 0.5757], ["O", 0.0008, 0.5571, 0.9024], ["O", 0.5693, 0.4384, 0.8861], ["O", 0.6943, 0.5574, 0.9592], ["O", 0.2478, 0.5706, 0.6099], ["Al", 0.7993, 0.473, 0.6903], ["Hf", 0.3402, 0.9551, 0.747], ["Hf", 0.6998, 0.0302, 0.6632], ["O", 0.151, 0.9571, 0.7565], ["Al", 0.9365, 0.545, 0.7658], ["O", 0.7222, 0.9778, 0.9423], ["O", 0.951, 0.767, 0.9547], ["Hf", 0.6585, 0.3089, 0.8494], ["Hf", 0.2219, 0.0281, 0.6451], ["O", 0.5233, 0.2578, 0.5585], ["O", 0.1234, 0.1265, 0.4714], ["Hf", 0.1237, 0.8875, 0.5561], ["O", 0.5386, 0.789, 0.5796], ["O", 0.4887, 0.3354, 0.7293], ["O", 0.0061, 0.957, 0.5111], ["O", 0.0861, 0.6801, 0.768], ["Al", 0.3982, 0.3344, 0.5362], ["Hf", 0.3805, 0.8123, 0.8825], ["O", 0.8113, 0.4349, 0.7504], ["O", 0.719, 0.2211, 0.7893], ["O", 0.6619, 0.836, 0.6699], ["O", 0.2688, 0.8541, 0.8318], ["O", 0.3956, 0.0852, 0.6268], ["O", 0.863, 0.3858, 0.9842], ["O", 0.4761, 0.2843, 0.8206], ["O", 0.8441, 0.0909, 0.6278], ["O", 0.076, 0.9121, 0.628], ["Al", 0.1475, 0.6028, 0.7207], ["O", 0.9736, 0.3913, 0.4873], ["O", 0.5193, 0.759, 0.9403], ["O", 0.6099, 0.1395, 0.9875], ["O", 0.0259, 0.2358, 0.9507], ["Hf", 0.6793, 0.1999, 0.5784], ["O", 0.2997, 0.588, 0.7041], ["O", 0.4758, 0.343, 0.9712], ["Al", 0.4029, 0.3666, 0.7792], ["O", 0.5476, 0.0564, 0.7131], ["Hf", 0.8082, 0.8246, 0.8259], ["Hf", 0.5996, 0.6156, 0.9059], ["O", 0.6286, 0.0199, 0.5959], ["O", 0.2292, 0.1033, 0.8616], ["O", 0.2882, 0.1527, 0.7057], ["Hf", 0.9525, 0.2385, 0.6295], ["O", 0.4558, 0.9821, 0.5116], ["O", 0.2266, 0.0754, 0.9572], ["O", 0.7927, 0.0966, 0.7238], ["O", 0.7743, 0.2607, 0.5159], ["O", 0.8152, 0.3628, 0.8719], ["O", 0.3703, 0.8902, 0.9831], ["O", 0.9888, 0.2088, 0.7545], ["O", 0.8359, 0.6787, 0.7826], ["O", 0.4012, 0.5654, 0.9161], ["O", 0.4691, 0.9762, 0.89], ["O", 0.4572, 0.0464, 0.7949], ["O", 0.3926, 0.3851, 0.6563], ["Al", 0.9202, 0.6983, 0.9038], ["O", 0.8088, 0.713, 0.6092], ["Al", 0.15, 0.4179, 0.8202], ["O", 0.239, 0.3368, 0.7779], ["O", 0.4658, 0.6588, 0.6544], ["Al", 0.427, 0.4047, 0.9215], ["Al", 0.1728, 0.2217, 0.5504], ["O", 0.4451, 0.4583, 0.5051], ["Hf", 0.6286, 0.7025, 0.6252], ["O", 0.5925, 0.649, 0.743], ["Al", 0.8959, 0.3693, 0.5394], ["Hf", 0.4562, 0.2137, 0.6756], ["Hf", 0.6387, 0.0524, 0.7749], ["Al", 0.255, 0.4176, 0.6251], ["O", 0.2278, 0.5383, 0.8457], ["O", 0.8932, 0.8765, 0.696], ["O", 0.7635, 0.7048, 0.8813], ["O", 0.2383, 0.4309, 0.9543], ["Hf", 0.1796, 0.2095, 0.9136], ["O", 0.1249, 0.6157, 0.9846], ["O", 0.2993, 0.8961, 0.6842], ["O", 0.1303, 0.3371, 0.6533], ["O", 0.1127, 0.6069, 0.4748], ["O", 0.699, 0.9702, 0.8435], ["O", 0.8141, 0.319, 0.5951], ["Hf", 0.7442, 0.7387, 0.7252], ["Al", 0.479, 0.675, 0.7871], ["Hf", 0.973, 0.0177, 0.7319], ["O", 0.2248, 0.7992, 0.5099], ["O", 0.7045, 0.8792, 0.7667], ["Hf", 0.103, 0.8275, 0.807], ["O", 0.4259, 0.5248, 0.7756], ["O", 0.5983, 0.1676, 0.8829], ["Hf", 0.2913, 0.7135, 0.6444], ["O", 0.625, 0.1187, 0.4766], ["O", 0.7999, 0.7532, 0.5106], ["O", 0.8659, 0.3228, 0.6829], ["O", 0.6271, 0.2039, 0.6486], ["O", 0.0647, 0.1186, 0.679], ["Al", 0.9584, 0.4248, 0.8707], ["O", 0.6199, 0.6162, 0.4774], ["Al", 0.6325, 0.0127, 0.8959], ["O", 0.0247, 0.2743, 0.5654], ["O", 0.2958, 0.8654, 0.5979], ["O", 0.4032, 0.798, 0.7615], ["Al", 0.875, 0.6747, 0.5539]]}, "structure_after_r2scan": {"lattice_angstrom": [[10.88, 0.0, 0.0], [0.0, 10.88, 0.0], [0.0, 0.0, 29.64]], "sites_fractional": [["Si", 0.0252, 0.0162, 0.4607], ["Si", 0.2329, 0.2214, 0.4513], ["Si", 0.0239, 0.5016, 0.4539], ["Si", 0.209, 0.7268, 0.4629], ["Si", 0.5214, 0.0189, 0.4626], ["Si", 0.7292, 0.227, 0.4629], ["Si", 0.5148, 0.5215, 0.4612], ["Si", 0.7348, 0.7146, 0.463], ["Si", 0.1361, 0.3736, 0.4079], ["Si", 0.3818, 0.1147, 0.4121], ["Si", 0.1194, 0.8702, 0.413], ["Si", 0.3711, 0.6321, 0.418], ["Si", 0.6231, 0.374, 0.4169], ["Si", 0.8746, 0.1231, 0.4176], ["Si", 0.6296, 0.8693, 0.4193], ["Si", 0.8737, 0.6155, 0.4138], ["Si", 0.9978, 0.2479, 0.3677], ["Si", 0.2488, 0.9938, 0.3671], ["Si", 0.9936, 0.7469, 0.3672], ["Si", 0.2587, 0.5055, 0.3664], ["Si", 0.5006, 0.2508, 0.3679], ["Si", 0.75, 0.9973, 0.3698], ["Si", 0.499, 0.7531, 0.3699], ["Si", 0.7479, 0.4948, 0.3676], ["Si", 0.125, 0.125, 0.3212], ["Si", 0.375, 0.375, 0.3212], ["Si", 0.125, 0.625, 0.3212], ["Si", 0.375, 0.875, 0.3212], ["Si", 0.625, 0.125, 0.3212], ["Si", 0.875, 0.375, 0.3212], ["Si", 0.625, 0.625, 0.3212], ["Si", 0.875, 0.875, 0.3212], ["Si", 0.0, 0.0, 0.2753], ["Si", 0.25, 0.25, 0.2753], ["Si", 0.0, 0.5, 0.2753], ["Si", 0.25, 0.75, 0.2753], ["Si", 0.5, 0.0, 0.2753], ["Si", 0.75, 0.25, 0.2753], ["Si", 0.5, 0.5, 0.2753], ["Si", 0.75, 0.75, 0.2753], ["Si", 0.125, 0.375, 0.2294], ["Si", 0.375, 0.125, 0.2294], ["Si", 0.125, 0.875, 0.2294], ["Si", 0.375, 0.625, 0.2294], ["Si", 0.625, 0.375, 0.2294], ["Si", 0.875, 0.125, 0.2294], ["Si", 0.625, 0.875, 0.2294], ["Si", 0.875, 0.625, 0.2294], ["Si", 0.0, 0.25, 0.1835], ["Si", 0.25, 0.0, 0.1835], ["Si", 0.0, 0.75, 0.1835], ["Si", 0.25, 0.5, 0.1835], ["Si", 0.5, 0.25, 0.1835], ["Si", 0.75, 0.0, 0.1835], ["Si", 0.5, 0.75, 0.1835], ["Si", 0.75, 0.5, 0.1835], ["Si", 0.125, 0.125, 0.1376], ["Si", 0.375, 0.375, 0.1376], ["Si", 0.125, 0.625, 0.1376], ["Si", 0.375, 0.875, 0.1376], ["Si", 0.625, 0.125, 0.1376], ["Si", 0.875, 0.375, 0.1376], ["Si", 0.625, 0.625, 0.1376], ["Si", 0.875, 0.875, 0.1376], ["Si", 0.9969, 0.0016, 0.0883], ["Si", 0.2468, 0.2512, 0.0911], ["Si", 0.9974, 0.5019, 0.0934], ["Si", 0.2511, 0.7501, 0.0892], ["Si", 0.4981, 0.0026, 0.0915], ["Si", 0.7545, 0.2468, 0.0926], ["Si", 0.4976, 0.5056, 0.091], ["Si", 0.7471, 0.7546, 0.0893], ["Si", 0.1139, 0.3743, 0.0464], ["Si", 0.3763, 0.1315, 0.0455], ["Si", 0.1264, 0.8779, 0.0423], ["Si", 0.3783, 0.6265, 0.0391], ["Si", 0.6334, 0.3816, 0.0515], ["Si", 0.8681, 0.1257, 0.0397], ["Si", 0.6195, 0.8824, 0.0414], ["Si", 0.878, 0.6266, 0.0462], ["Si", 0.967, 0.2817, 0.9975], ["Si", 0.27, 0.992, 0.9988], ["Si", 0.0222, 0.7259, 0.9996], ["Si", 0.2234, 0.511, 0.0014], ["Si", 0.5198, 0.2556, 0.0058], ["Si", 0.708, 0.0347, 0.9937], ["Si", 0.4746, 0.7861, 0.9928], ["Si", 0.7644, 0.4882, 0.0023], ["Hf", 0.1356, 0.2824, 0.7164], ["O", 0.8654, 0.6231, 0.6884], ["Hf", 0.1974, 0.5858, 0.9036], ["O", 0.0635, 0.4871, 0.7357], ["O", 0.2826, 0.2567, 0.5032], ["O", 0.9863, 0.4643, 0.8162], ["Hf", 0.48, 0.5226, 0.7015], ["Hf", 0.9715, 0.7719, 0.6439], ["O", 0.651, 0.5195, 0.6632], ["O", 0.9756, 0.7918, 0.8598], ["O", 0.0811, 0.3136, 0.8664], ["O", 0.8714, 0.526, 0.5544], ["O", 0.0189, 0.7478, 0.5741], ["O", 0.5205, 0.712, 0.8429], ["O", 0.113, 0.7031, 0.6783], ["Al", 0.833, 0.2652, 0.7425], ["O", 0.9491, 0.9358, 0.7955], ["O", 0.2759, 0.337, 0.5769], ["Hf", 0.4631, 0.9511, 0.5759], ["O", 0.2128, 0.7614, 0.8845], ["O", 0.3453, 0.2741, 0.8986], ["Hf", 0.4063, 0.1324, 0.8552], ["O", 0.1839, 0.0797, 0.5767], ["O", 0.001, 0.5539, 0.9012], ["O", 0.5541, 0.4454, 0.8857], ["O", 0.6963, 0.5561, 0.9593], ["O", 0.2478, 0.5819, 0.6119], ["Al", 0.7941, 0.4732, 0.6868], ["Hf", 0.3474, 0.9451, 0.7541], ["Hf", 0.699, 0.0351, 0.6614], ["O", 0.1567, 0.9717, 0.7616], ["Al", 0.9263, 0.5315, 0.7679], ["O", 0.7254, 0.9841, 0.9421], ["O", 0.9504, 0.7649, 0.9542], ["Hf", 0.6482, 0.3147, 0.8492], ["Hf", 0.2271, 0.0302, 0.6466], ["O", 0.522, 0.2656, 0.5584], ["O", 0.1243, 0.1295, 0.4709], ["Hf", 0.1275, 0.8905, 0.5562], ["O", 0.5424, 0.7897, 0.5798], ["O", 0.4842, 0.3373, 0.7288], ["O", 0.01, 0.9606, 0.5117], ["O", 0.1319, 0.7108, 0.7768], ["Al", 0.3967, 0.3418, 0.5357], ["Hf", 0.393, 0.807, 0.879], ["O", 0.8054, 0.4341, 0.7476], ["O", 0.7188, 0.2262, 0.7894], ["O", 0.6686, 0.8392, 0.6692], ["O", 0.311, 0.879, 0.822], ["O", 0.4015, 0.0847, 0.6272], ["O", 0.864, 0.3867, 0.9831], ["O", 0.4685, 0.2883, 0.821], ["O", 0.8463, 0.0912, 0.627], ["O", 0.0811, 0.9134, 0.6284], ["Al", 0.1546, 0.6199, 0.7279], ["O", 0.9762, 0.3999, 0.4887], ["O", 0.5289, 0.762, 0.94], ["O", 0.6093, 0.1474, 0.9847], ["O", 0.0272, 0.24, 0.9502], ["Hf", 0.6778, 0.204, 0.5761], ["O", 0.3013, 0.5897, 0.706], ["O", 0.4751, 0.354, 0.969], ["Al", 0.3998, 0.3718, 0.7787], ["O", 0.557, 0.0653, 0.7119], ["Hf", 0.8166, 0.8271, 0.8251], ["Hf", 0.6064, 0.6164, 0.9065], ["O", 0.6301, 0.024, 0.5941], ["O", 0.229, 0.0953, 0.8605], ["O", 0.2863, 0.1673, 0.7009], ["Hf", 0.9524, 0.2386, 0.6284], ["O", 0.4576, 0.9831, 0.5112], ["O", 0.2211, 0.0688, 0.9557], ["O", 0.7979, 0.0989, 0.7238], ["O", 0.7754, 0.2663, 0.5147], ["O", 0.8021, 0.3736, 0.8729], ["O", 0.363, 0.8823, 0.9781], ["O", 0.9907, 0.2154, 0.7545], ["O", 0.8533, 0.6797, 0.7799], ["O", 0.3917, 0.5925, 0.9115], ["O", 0.475, 0.9735, 0.8883], ["O", 0.4662, 0.0559, 0.7934], ["O", 0.3964, 0.3926, 0.654], ["Al", 0.9183, 0.6957, 0.9036], ["O", 0.8097, 0.7271, 0.6068], ["Al", 0.1387, 0.4001, 0.8187], ["O", 0.2366, 0.336, 0.7754], ["O", 0.4679, 0.6697, 0.6565], ["Al", 0.4096, 0.4161, 0.921], ["Al", 0.1745, 0.2261, 0.5506], ["O", 0.4466, 0.4652, 0.5051], ["Hf", 0.6323, 0.7023, 0.625], ["O", 0.6131, 0.6413, 0.7413], ["Al", 0.8964, 0.3747, 0.5398], ["Hf", 0.4586, 0.22, 0.6738], ["Hf", 0.6466, 0.0563, 0.7734], ["Al", 0.2552, 0.4275, 0.6249], ["O", 0.2287, 0.5052, 0.8474], ["O", 0.906, 0.8774, 0.6981], ["O", 0.7651, 0.698, 0.8796], ["O", 0.2486, 0.4444, 0.9504], ["Hf", 0.1769, 0.2025, 0.9122], ["O", 0.1336, 0.6266, 0.9803], ["O", 0.2944, 0.9011, 0.6885], ["O", 0.1291, 0.3506, 0.6538], ["O", 0.1138, 0.6122, 0.4745], ["O", 0.707, 0.9708, 0.8437], ["O", 0.8145, 0.3199, 0.5944], ["Hf", 0.7567, 0.7459, 0.7238], ["Al", 0.4993, 0.674, 0.7843], ["Hf", 0.9833, 0.0184, 0.7352], ["O", 0.2287, 0.8026, 0.5101], ["O", 0.7142, 0.8824, 0.7665], ["Hf", 0.1229, 0.8462, 0.8178], ["O", 0.4361, 0.5277, 0.7754], ["O", 0.5973, 0.1689, 0.8814], ["Hf", 0.2916, 0.721, 0.6484], ["O", 0.6256, 0.1223, 0.4779], ["O", 0.8059, 0.7547, 0.5085], ["O", 0.8686, 0.3247, 0.6817], ["O", 0.6292, 0.2095, 0.6463], ["O", 0.0652, 0.122, 0.6792], ["Al", 0.9526, 0.4166, 0.8727], ["O", 0.6232, 0.6181, 0.4769], ["Al", 0.6372, 0.015, 0.8951], ["O", 0.0255, 0.2771, 0.5652], ["O", 0.3001, 0.869, 0.5999], ["O", 0.435, 0.7957, 0.7552], ["Al", 0.8779, 0.6806, 0.5533]]}, "definitions": "The barrier for holes is the channel's valence edge less the insulator's, and that for electrons is the insulator's conduction edge less the channel's. By our own rule, the glass's valence edge passes over one filled level for every 20 anions, which in oxides usually puts it 0.2 to 0.7 eV under the highest, and with nitrogen can put it further. Its conduction edge passes over up to as many empty levels that are spread over fewer than ten atoms.", "run_times": ["r²SCAN and HSE06 on the channel's crystal in our DFT code (8 atoms): 26 s on 16 vCPUs (Intel Xeon).", "melt, quench and vibrations of the glass with PET-MAD, 6 runs (112 atoms): 1,629 to 2,533 s each on 4 vCPUs (AMD EPYC).", "r²SCAN relaxation of the glass in our DFT code, 6 runs (112 atoms): 223 to 724 s each on 16 vCPUs (AMD EPYC, Intel Xeon).", "levels of the glass in our DFT code, once with HSE06 and twice with dielectric-dependent PBE0, 6 runs (112 atoms): 414 to 774 s each on 16 vCPUs (AMD EPYC, Intel Xeon).", "melt and quench of the insulator on the channel with PET-MAD, 10 runs (216 atoms): 553 to 1,271 s each on 16 vCPUs (AMD EPYC, Intel Xeon).", "r²SCAN relaxation of the stack in our DFT code, 10 runs (216 atoms): 105 to 468 s each on 16 vCPUs (AMD EPYC, Intel Xeon)."]}